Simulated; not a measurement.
{"formula": "HgCdTe2", "space_group": "Pmn2_1", "property": "point defect", "of": {"defect": "Te vacancy", "site": ["Te", "2a", 0, 0.0841, 0.3739]}, "method": {"name": "r²SCAN+rVV10 supercell at one k-point, searched from several starting structures in PBEsol, corrected for its size, and set against HSE06's band edges", "program": "VASP 6.6.1, with our DFT code for the band edges and the permittivity, and pydefect 0.10.1 for the correction", "known_error": "Seven anion vacancies' levels were 0.6 eV from measured ones on average; formation energies were 0.5 eV off for Schottky and Frenkel pairs, nearly all in halides, and a like calculation of neutral oxygen vacancies was 0.8 eV off."}, "notes": ["Only the nearest neighbours are listed, so longer bonds may be left out.", "The remaining notes are on the crystal's structure and ground state.", "The ground state's two gaps alone don't show whether spin–orbit coupling has inverted the bands.", "With spin–orbit coupling a gap in r²SCAN+rVV10 is usually too narrow, unless the bands are inverted, so it needn't be nearer the real one than the gap without."], "caution": "Some of these results are doubtful; see the notes after them.", "structure": {"cell": {"a": 4.604, "b": 7.965, "c": 7.568}, "sites": [["Hg", "2a", 0, 0.0829, 0], ["Cd", "2a", 0, 0.4177, 0.4997], ["Te", "2a", 0, 0.0841, 0.3739], ["Te", "2a", 0, 0.4173, 0.8729]], "relaxed_in": "r²SCAN+rVV10", "starting_structure": "a calculated one from the Alexandria database"}, "values": {"host_band_gap_eV": 0.72, "stable_charges": [2, 0], "further_charges_may_be_stable": true, "transition_levels": [{"charges": "+2/0", "above_valence_band_eV": 0.23, "below_conduction_band_eV": 0.49}], "formation_energy_with_fermi_level_at_valence_band_top_eV": {"+2": 0.73, "0": 1.18}, "formation_energy_with_fermi_level_in_mid_gap_eV": 1.18, "growth_for_these_energies": {"favours_the_defect": "most", "chemical_potentials_from_elements_at_0_K_eV": {"Te": -0.32}, "in_equilibrium_with": ["the phases into which the crystal would decompose, in its place", "elemental Hg", "solid HgTe from the Materials Project"]}, "opposite_growth": {"chemical_potentials_from_elements_at_0_K_eV": {"Te": 0.0}, "in_equilibrium_with": ["the phases into which the crystal would decompose, in its place", "elemental Te"], "adds_to_formation_energy_eV": 0.32}}, "ground_state": {"method": "r²SCAN+rVV10", "program": "our DFT code", "energy_above_hull_meV_per_atom": 9, "magnetic_order": "none"}, "notes_on_the_results": {"notes": ["Charges from +2 to 0 were calculated, in a supercell of 48 atoms whose images lie 11.0 Å apart. There, at one mean-value k-point, away from Γ, VASP relaxed nine defect structures with PBEsol, and then, with r²SCAN+rVV10, the best at each charge that the defect held. A relaxation stops, often at its first step in the second functional, once it is predicted to gain under 4 meV more in the first or 8 meV in the second, and that gain is counted. One that runs out of steps may have up to 50 meV left. The size correction (after Kumagai and Oba) uses a static permittivity of 13.5 to 14.5 by axis, from our DFT code's perturbation theory with r²SCAN. That functional gives this crystal a direct gap of only 0.34 eV, so the permittivity is a rough one, from a coarse k-mesh that avoids the points of high symmetry. Of two sites it is on the one that is lowest at a charge of +2, by 0.32 eV in PBEsol. Its other charges were started only there, and on another site its levels may differ.", "Aligned by the mean electrostatic potential, HSE06's valence-band top lies 0.21 eV below r²SCAN+rVV10's, and its conduction-band bottom 0.21 eV above r²SCAN+rVV10's, whose gap is 0.30 eV with the supercell's settings. These values leave out spin–orbit coupling, which narrows the ground state's gap by 0.23 eV. Unless it is said below, a deep level stays put while those edges move, so its depth changes by that edge's shift.", "The level (+2/0) takes more than one electron at once, and there the charge +1 lies at most 0.23 eV higher (which is what a free hole adds to the charge of 0), so the size of any negative U isn't known.", "At a charge of +2, its 3 nearest Hg (at first 2.83 Å away) move about 0.7 Å outwards, and its nearest Cd (at first 2.82 Å away) moves about 0.65 Å outwards. At a charge of 0, one Hg atom nearby moves 1.9 Å towards the site, and then has 1 Cd at 2.87 Å and 2 Te at 3.41 to 3.48 Å.", "These energies put the crystal 9 meV per atom above its competing phases of other formulas, which is within the functional's error, so it is taken as level with them, which narrows the chemical potentials' range or fixes them.", "No run was made at a negative charge, since the search stops where PBEsol shows no level of the defect's own for more electrons, so such a state isn't ruled out. That near the valence-band top, and at so high a charge, (+2/0) may not lie in the gap at all, given the error of the correction for the cell's size.", "Another form of this crystal is 5 meV per atom lower, so this one may be unstable to a distortion that this supercell can't hold.", "The remaining notes are on the crystal's structure and ground state.", "In r²SCAN+rVV10, a gap as narrow as this crystal's is often half the real one, or less."]}, "run_times": {"this_property": ["Our DFT code, r²SCAN single point, 2 runs (8 atoms): 10 s (45 k-points) and 20 s (144 k-points) on 4 vCPUs.", "Our DFT code, r²SCAN single point with band energies (8 atoms, 90 k-points, bands at 111 k-points): 14 s on 16 vCPUs (AMD EPYC).", "Our DFT code, r²SCAN single point with band energies, 2 runs (8 atoms, 90 k-points, bands at 4 k-points): 15 to 18 s each on 4 vCPUs (AMD EPYC).", "Our DFT code, HSE06 single point (8 atoms, 54 k-points): 1.8 min on 16 vCPUs (AMD EPYC).", "Our DFT code, r²SCAN single point with band energies (8 atoms, 72 k-points, bands at 4 k-points): 15 s on 4 vCPUs (AMD EPYC).", "Our DFT code, r²SCAN DFPT permittivity and Born charges with their ground state (8 atoms, 45 k-points): 3.0 min on 16 vCPUs (AMD EPYC).", "Our DFT code, r²SCAN DFPT Γ-point phonons with their ground state (8 atoms, 45 k-points): 15 min on 16 vCPUs (AMD EPYC).", "pydefect, finite-size charge corrections, 8 runs: 2 to 3 s each on 4 vCPUs (AMD EPYC), summing to 23 s.", "Its runs, timed or not, include those on the perfect crystal, and any on an element, but not those behind its hull of competing phases."]}}